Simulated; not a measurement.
{"material": "amorphous Si₅₄B₄₆ oxide", "nominal_atomic_percent": {"B": 16.61, "O": 63.9, "Si": 19.49}, "how_its_cells_were_made": "The learned potential PET-MAD-S 1.6 cooled 6 melts of about 97 atoms (starting temperature 4400 to 4500 K) at 120 K/ps, with its pressure corrected to DFT's, to 45% of their starting temperature, and then to 300 K in a few ps. VASP, in r²SCAN+rVV10 without spin, then relaxed each glass's atoms and volume at 0 K. Springs kept the hot anions from pairing. So fast a quench leaves more disorder than a real glass has, and the composition may really crystallise or unmix.", "caution": "Some of these results are doubtful; see the notes after them.", "cell": "Number 3 of 6. One cell's values scatter about the glass's.", "atoms_in_the_cell": {"B": 16, "O": 62, "Si": 19}, "structure": {"method": "A learned potential's quench, last relaxed in r²SCAN+rVV10 by our DFT code.", "cubic_cell_side_angstrom": 10.863, "positions_angstrom": {"B": [[1.56, 7.31, 5.66], [10.69, 9.4, 2.24], [2.7, 5.8, 1.52], [5.52, 6.63, 1.86], [9.56, 10.81, 8.11], [10.1, 0.85, 2.93], [0.31, 6.5, 9.47], [3.43, 10.2, 7.75], [5.38, 5.51, 8.39], [1.04, 10.42, 8.03], [1.53, 8.98, 3.82], [2.54, 1.67, 1.41], [6.45, 10.48, 10.71], [3.28, 2.72, 8.52], [7.7, 8.83, 6.21], [9.59, 5.07, 3.07]], "O": [[0.24, 7.02, 5.76], [10.03, 10.59, 2.15], [3.45, 5.46, 0.41], [6.6, 9.9, 9.47], [4.97, 8.11, 5.22], [2.52, 4.89, 2.53], [1.6, 2.67, 1.55], [4.46, 10.06, 6.89], [10.57, 6.91, 8.31], [7.27, 2.32, 9.63], [6.84, 6.57, 4.11], [4.45, 2.4, 8.43], [1.26, 3.15, 4.09], [9.22, 3.82, 0.52], [6.8, 9.8, 5.82], [2.64, 1.06, 0.2], [1.2, 7.37, 10.01], [2.46, 6.65, 6.45], [2.0, 3.06, 8.51], [4.7, 10.6, 4.29], [3.68, 10.44, 9.07], [4.64, 6.86, 2.89], [3.36, 1.27, 2.45], [9.24, 9.97, 9.13], [9.54, 1.98, 2.45], [2.34, 9.86, 3.15], [7.85, 8.49, 7.56], [6.44, 5.68, 7.53], [10.78, 0.86, 4.12], [5.8, 5.35, 1.46], [2.08, 7.01, 1.6], [0.14, 8.76, 1.08], [8.11, 8.01, 10.41], [2.13, 10.1, 7.27], [8.46, 8.24, 5.22], [0.74, 2.2, 6.38], [10.71, 10.6, 7.4], [8.7, 0.95, 7.74], [2.45, 0.93, 4.89], [7.13, 9.99, 0.94], [8.89, 5.77, 6.61], [6.04, 7.68, 1.18], [0.31, 4.69, 7.15], [0.07, 5.28, 10.05], [7.83, 3.42, 7.32], [10.8, 4.69, 2.54], [8.48, 4.29, 2.9], [8.47, 5.16, 9.17], [4.12, 5.45, 7.89], [9.47, 6.26, 3.72], [7.16, 2.46, 1.39], [5.59, 5.43, 9.72], [5.67, 0.71, 0.03], [9.78, 2.94, 9.03], [8.27, 8.11, 2.42], [4.58, 5.55, 5.21], [1.13, 10.63, 9.38], [0.23, 8.86, 3.44], [5.03, 3.23, 0.14], [2.07, 8.25, 4.83], [2.59, 9.26, 0.28], [2.69, 4.04, 6.23]], "Si": [[6.28, 2.2, 0.04], [2.54, 10.57, 10.21], [7.89, 5.02, 7.65], [4.93, 4.83, 0.2], [1.51, 8.09, 0.54], [10.43, 6.11, 6.92], [7.94, 9.02, 9.11], [3.51, 5.43, 6.4], [8.27, 7.33, 3.89], [1.31, 3.84, 2.66], [9.63, 4.3, 9.92], [8.36, 2.36, 8.43], [1.06, 1.74, 4.86], [5.26, 6.77, 4.39], [5.21, 9.68, 5.54], [3.27, 0.22, 3.69], [8.58, 3.09, 1.8], [7.47, 8.4, 1.03], [1.39, 3.52, 7.04]]}}, "density": {"method": "The volume that VASP's r²SCAN+rVV10 gave after the learned potential's quench.", "known_error": "It was 4% from the measured density (root mean square) in 45 oxide glasses and dense films.", "g_per_cm3": 2.2}, "thermal_conductivity": {"method": "Calculated by the harmonic theory of Allen and Feldman, in r²SCAN+rVV10 without spin, by our plane-wave PAW DFT code. That relaxed the cell's atoms again at its volume, to 0.003 eV/Å, and found its force constants by perturbation theory, at 500 eV and Γ. They were interpolated to 4×4×4 wavevectors, with the long-ranged forces of the Born charges. A mode's diffusivity sums its couplings to the others by the heat flux, and we gave that sum's delta function a Gaussian's standard deviation of 1.8 meV, which is four spacings of the lower half of the modes. The modes have Bose–Einstein statistics, and the structure is frozen at every temperature. Anharmonicity, the long free paths of sound waves, any electrons' heat and a film's interfaces are left out.", "known_error": "It usually reads low, and it failed its check on films. For about 55 bulk oxide glasses at room temperature, it gave a median 0.8 of the measured value, and 0.65 to 1.1 for eight in ten. About a quarter of those were measured as diffusivities, which we multiplied by our own heat capacities. For 19 oxide and nitride films the median was 0.8 too, but that range was 0.5 to 1.6, and it predicted the changes between one laboratory's films no better than assuming none. In–Zn and In–Ga–Zn oxides read 0.45 to 0.75, and no oxide of Hf or Zr could be checked. Other temperatures are nearly unchecked, and the cold values can be much lower still, as Si₃N₄'s was at 100 K.", "at_300_k_w_per_m_k": 0.742, "along_x_y_and_z_at_300_k_w_per_m_k": [0.648, 0.749, 0.83], "by_temperature_w_per_m_k": {"100 K": 0.37, "150 K": 0.506, "200 K": 0.606, "250 K": 0.682, "300 K": 0.742, "400 K": 0.831, "500 K": 0.893, "600 K": 0.936}}, "dielectric_response": {"method": "Perturbation theory in r²SCAN+rVV10 by our DFT code, on a shifted 2×2×2 mesh, with the ions' part from the harmonic modes at Γ. One soft mode can dominate that part in a cell.", "known_error": "These weren't themselves checked against measurements. In 356 oxide cells both constants were a median 2% above those of a method in VASP, whose static constant erred by about 25% against measured oxides. That one was 1.6 to 1.8 times too high for five of nine films with much La or Zr, and only 0.4 to 0.6 of the four highest measured constants, those of Nb₂O₅, SrTa₂O₆, LaLuO₃ and a bismuth borate.", "electronic_dielectric_constant": 2.22, "static_dielectric_constant": 3.83, "mean_born_charges_e": {"B": 2.18, "O": -1.56, "Si": 3.24}}, "notes_on_the_results": {"caution": ["In this cell, as last relaxed in r²SCAN+rVV10 by our DFT code, boron has only two neighbours within 2 Å at 1 of 16 sites. The learned potential's fast quench often leaves such atoms, which a real glass needn't have. In r²SCAN+rVV10, cells with them typically have a harmonic mode at 1,800 to 2,100 cm⁻¹, which cells without them lack."]}, "run_times": ["r²SCAN+rVV10 relaxation, perturbation theory with a field and Allen–Feldman sums in our DFT code (97 atoms): 386 s on 16 vCPUs (AMD EPYC)."]}